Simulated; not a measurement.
{"formula": "Co3InC", "space_group": "Pm-3m", "property": "relaxed structure and formation energy", "method": {"name": "r²SCAN", "program": "dft", "known_error": "On magnetic metals in our tests, it missed measured formation enthalpies by 0.08 eV per atom and volumes by 2% on average. Its competing phases and elements may have used any of our builds. Put on one zero, their energies agreed within 0.13 meV per atom in nine of ten, but about one magnetic run in fifty ended in another state."}, "notes": ["A learned potential took the relaxation's first steps, and DFT finished it. No distortion of lower symmetry was looked for, except any that an order of spins or orbitals brings, so the crystal may be unstable against one.", "The hull is built from a list of measured and predicted phases of these elements, in the same method. Most of those were relaxed by a learned potential and then loosely by DFT, which in a few left the potential's cell as it was.", "In our tests the cohesive energies of 22 transition metals missed by 0.4 eV per atom on average, and a compound carries its elements' errors in proportion.", "The states at the Fermi level are averaged over about 0.1 eV.", "Our list of phases has no other structure of this formula, so none was compared.", "r²SCAN puts the magnetic metals Cr, Fe and Co too low in energy beside many of their compounds, so one that has been made can seem unstable, most of all where that element is among its competing phases. In our tests, the formation energies of CoSb, Co₂P, Zr₂Co, HfCo₂, FeGe, FeSi and Cr₃Si lay about 0.1 to 0.2 eV per atom above measured ones, but those of Pt's alloys with Cr or Fe (CrPt₃, FePt, FePt₃ and Fe₃Pt) lay about as far below.", "r²SCAN can give a metal moments that are too large, or that the real one lacks, and can choose the wrong order."], "values": {"formation_energy_eV_per_atom": 0.095, "energy_above_hull_meV_per_atom": 98, "cohesive_energy_eV_per_atom": 4.74, "band_gap_eV": 0.0, "states_at_fermi_level_per_eV_per_atom": 0.36, "unenhanced_sommerfeld_coefficient_mJ_per_K2_per_mol_of_atoms": 0.86, "density_g_per_cm3": 9.0, "volume_Å3_per_atom": 11.2, "magnetic_order": "ferromagnetic", "kind_of_order_is_decided_in_this_method": true, "net_moment_μB_per_formula_unit": 3.0, "dimensions_of_bonding": 3, "is_polar": false, "nearest_neighbours_Å": {"Co–C": 1.91, "Co–In": 2.71}, "neighbours": {"Co": "2 C at 1.91 Å (180° apart), 8 Co at 2.71 Å and 4 In at 2.71 Å", "In": "12 Co at 2.71 Å [cuboctahedron]", "C": "6 Co at 1.91 Å [CCo₆ octahedron]"}, "shortest_distances_of_other_pairs_Å": {"In–In": 3.83}, "lowest_mixture_of_other_formulas": [{"formula": "Co", "share_of_atoms": 0.533}, {"formula": "CoIn3", "space_group": "P4_2/mnm", "share_of_atoms": 0.267, "formation_energy_eV_per_atom": -0.011, "structure_is_from": "the Materials Project"}, {"formula": "C", "share_of_atoms": 0.2}], "energy_above_that_mixture_meV_per_atom": 98}, "structure": {"cell": {"a": 3.826}, "sites": [["Co", "3c", 0, 0.5, 0.5], ["In", "1a", 0, 0, 0], ["C", "1b", 0.5, 0.5, 0.5]], "relaxed_in": "r²SCAN", "before_relaxation": {"source": "a calculated one, made by putting other elements into a structure from the Materials Project or the Crystallography Open Database and relaxing it with the learned potential PET-OMat", "space_group": "Pm-3m", "cell": {"a": 3.831}, "sites": [["Co", "3c", 0, 0.5, 0.5], ["In", "1a", 0, 0, 0], ["C", "1b", 0.5, 0.5, 0.5]]}}, "notes_on_the_results": {"notes": ["The formation energy is relative to ferromagnetic fcc Co (lower in r²SCAN than its usual form), tetragonal In and graphite.", "The relaxed crystal is itself among the listed phases, one built by analogy."]}, "run_times": {"relaxation_and_ground_state": ["r²SCAN single point, 9 runs: from 7 s (5 atoms, 864 k-points, light settings) to 28 s (10 atoms, 432 k-points, spin-polarised, light settings) on 4 vCPUs (AMD EPYC), summing to 2.3 min.", "r²SCAN single point, 3 runs (spin-polarised): from 8 s (10 atoms, 9×9×9 k-mesh) to 16 s (20 atoms, 500 k-points) on 16 vCPUs (AMD EPYC), summing to 35 s.", "r²SCAN relaxation (5 atoms, 686 k-points, spin-polarised, 5 steps): 17 s on 4 vCPUs (AMD EPYC).", "r²SCAN relaxation, 2 runs (spin-polarised): 10 s (10 atoms, 7×7×7 k-mesh, 5 steps) and 20 s (20 atoms, 196 k-points, 6 steps) on 16 vCPUs (AMD EPYC).", "r²SCAN single point with band energies (5 atoms, 1,458 k-points, bands at 140 k-points, spin-polarised): 14 s on 4 vCPUs (AMD EPYC).", "Together these used 29 vCPU-minutes."]}}